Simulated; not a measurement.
{"formula": "MoSi2", "space_group": "P6_222", "property": "thermal expansion", "method": {"name": "the quasi-harmonic approximation to first order (Grüneisen's relation), by finite displacements in r²SCAN", "program": "The DFT code for the forces and stresses, with our own scripts for the phonons and their sums", "known_error": "In our test of r²SCAN on 31 insulators without moments, mostly simple and all bonded in three dimensions, the mean coefficient near 300 K was typically 9% from the measured one, and nine in ten were within 20%, while the seven whose axes were compared, all uniaxial, were typically 1 × 10⁻⁶/K off along an axis and 4 at worst, which a crystal that expands more may exceed."}, "notes": ["The phonons are frozen waves at 2 special wavevectors, in supercells of up to 36 atoms, with the crystal pulled and pushed by up to 0.8%.", "The modes and the stiffness are kept as at 0 K, so above 300 K a real crystal's coefficient usually rises further than these do.", "The full quasi-harmonic approximation, which lets the crystal soften as it swells and here, as a simplification, takes each frequency as a straight line in the strain, is no surer than the first order.", "The listed modes are at the volume of 0 K, and their Grüneisen parameters are for pressure from all sides. A single mode's is less sure than a group's, above all at a low frequency.", "Left out are defects, melting and other changes of phase, and any anharmonicity beyond the modes' shift with strain.", "A mean coefficient is over the directions, and at one temperature unless a range is named. The bulk moduli are Reuss's bound. Those at 0 and 300 K are the static lattice's at those temperatures' volumes, so they have only the softening that comes from swelling. The modes are grouped by frequency, and their Grüneisen parameters are weighted by heat capacity. Those, the thermal pressures and any compliances are at the volume of 0 K with zero-point motion, and the mean coefficient is the thermal pressure over three times the modulus there.", "Wavevectors q are in the reciprocal axes of the conventional cell.", "The remaining notes are on the crystal's structure and ground state.", "A real form can lie above another if it is made at high pressure or temperature. DFT can also misrank two forms, as r²SCAN puts rutile above anatase, and hcp Co above bcc.", "In an intermetallic compound, boride, carbide or silicide of a transition metal, the gap in r²SCAN can be too wide as well as too narrow."], "structure": {"cell": {"a": 4.584, "c": 6.576}, "sites": [["Mo", "3c", 0.5, 0, 0], ["Si", "6i", 0.1639, 0.3278, 0]], "relaxed_in": "r²SCAN", "starting_structure": "a calculated one from the Materials Project"}, "values": {"mean_linear_expansion_at_300_K_1e-6_per_K": 7.2, "expansion_by_axis_at_300_K_1e-6_per_K": {"a": 8.2, "b": 8.2, "c": 5.1}, "thermal_pressure_by_axis_at_300_K_MPa_per_K": {"a": 4.8, "b": 4.8, "c": 4.3}, "compliances_at_0_K_per_TPa": {"S11 + S12": 2.32, "S13": -0.67, "S33": 2.67}, "mean_linear_expansion_by_temperature_1e-6_per_K": {"100 K": 2.7, "200 K": 5.9, "300 K": 7.2, "400 K": 7.7, "500 K": 8.0, "700 K": 8.2, "1000 K": 8.4, "1300 K": 8.4}, "mean_linear_expansion_from_300_to_1000_K_1e-6_per_K": 8.1, "fully_quasi_harmonic_expansion_at_300_K_1e-6_per_K": 7.4, "mean_gruneisen_parameter_at_300_K": 1.78, "mean_frequency_by_third_of_the_modes_cm-1": {"lowest": 197, "middle": 287, "highest": 387}, "gruneisen_parameter_by_third_of_the_modes": {"lowest": 1.8, "middle": 1.8, "highest": 1.7}, "part_of_mean_expansion_by_third_of_the_modes_1e-6_per_K": {"lowest": 2.6, "middle": 2.4, "highest": 2.1}, "thermal_pressure_at_300_K_MPa_per_K": 4.7, "zero_point_swelling_percent_of_volume": 0.52, "volume_at_300_K_Å3_per_atom": 13.42, "density_at_300_K_g_per_cm3": 6.28, "static_bulk_modulus_GPa": 221, "bulk_modulus_at_0_K_GPa": 217, "bulk_modulus_at_300_K_GPa": 214, "heat_capacity_at_constant_pressure_at_300_K_J_per_K_mol_atoms": 21.4, "specific_heat_at_300_K_J_per_g_K": 0.421, "calculated_wavevectors": [{"at": "q = (1/4, 0, 1/4)", "percent_of_zone": 50.0, "modes_as_cm-1_and_gruneisen_parameter": [[109, 1.9], [122, 1.4], [170, 2.06], [189, 1.63], [193, 1.22], [217, 1.57], [232, 1.97], [242, 1.49], [247, 1.69], [248, 1.8], [264, 1.89], [265, 1.45], [275, 1.87], [287, 1.84], [292, 1.84], [314, 2.08], [320, 1.88], [333, 1.78], [342, 1.77], [356, 1.82], [367, 1.85], [380, 1.84], [384, 1.78], [386, 1.85], [413, 1.66], [429, 1.43], [435, 1.63]]}, {"at": "q = (1/4, 1/4, 1/4)", "percent_of_zone": 50.0, "modes_as_cm-1_and_gruneisen_parameter": [[149, 2.8], [153, 2.2], [188, 1.71], [201, 1.79], [215, 1.58], [218, 1.87], [225, 1.75], [232, 1.81], [241, 1.54], [241, 1.78], [258, 1.8], [264, 1.59], [267, 1.8], [275, 1.71], [294, 1.74], [309, 2.03], [323, 1.91], [335, 1.79], [340, 1.69], [347, 1.89], [351, 1.74], [369, 1.94], [375, 1.82], [392, 1.74], [418, 1.62], [436, 1.51], [439, 1.57]]}]}, "measured": ["Measured on MoSi2 (tetragonal, I4/mmm): bulk modulus 191.8 GPa (about 95% dense, 5.991 g/cc).", "Measured on MoSi2 (tetragonal, I4/mmm): bulk modulus 191.8 GPa (sample density 5.991 g/cm3, about 96% dense).", "Measured: density 6.29 g/cm³ (C40, hexagonal, X-ray).", "Measured: density 6.32 g/cm³ (β, CrSi2 type).", "Measured on MoSi2 (I4/mmm): heat capacity 64.8 J/(mol K), or 21.6 J/(K·mol of atoms) (303 K, 97.8% MoSi2, with Fe2O3 and SiO2 impurities).", "Measured on MoSi2 (I4/mmm): heat capacity 63.6 J/(mol K) (298 K).", "Measured on MoSi2 (I4/mmm): heat capacity 21.62 J/(K·mol of atoms) (298.15 K).", "Measured on MoSi2 (I4/mmm): linear thermal expansion coefficient 8.1 10⁻⁶/K.", "Measured on MoSi2 (tetragonal, I4/mmm): linear thermal expansion coefficient 8.25 10⁻⁶/K (in the basal plane, 293 to 1343 K).", "Measured on MoSi2 (C11b, I4/mmm): linear thermal expansion coefficient 9.4 10⁻⁶/K (single crystal, along c, 300 K).", "Measured on MoSi2 (I4/mmm): linear thermal expansion coefficient 8.25 10⁻⁶/K (293 to 1343 K).", "Measured on MoSi2 (I4/mmm): linear thermal expansion coefficient 8.51 10⁻⁶/K (298 to 1273 K).", "Measured on Si2Mo (I4/mmm): volume 13.42 Å³/atom (diffraction)."], "ground_state": {"method": "r²SCAN", "program": "dft", "energy_above_hull_meV_per_atom": 30, "magnetic_order": "none"}, "notes_on_the_results": {"notes": ["As a check, a set that samples the zone more coarsely (2 special wavevectors, in supercells of up to 18 atoms) gives a mean coefficient of 7.3 × 10⁻⁶/K and a mean Grüneisen parameter of 1.82. Along an axis the two sets' coefficients differ by up to 0.4 × 10⁻⁶/K. Both sets were chosen by the learned potentials PET-OMAD and PET-MAD, which give 7.8 and 10.8 × 10⁻⁶/K for the mean coefficient, on structures that the potentials relaxed and DFT didn't.", "In the coarser set of wavevectors, the Grüneisen parameters of the groups of modes differ by up to 0.14, and their mean frequencies by up to 4%.", "No mode at these wavevectors has a negative Grüneisen parameter.", "In DFT the crystal has no imaginary mode at the wavevectors that were calculated for these numbers, near the volume that zero-point motion gives it. The electrons are smeared by 0.25 eV, which can hide an instability that comes from states near the Fermi level. The crystal is stable throughout the zone in the learned potentials PET-OMAD, PET-MAD and PET-OMat, on structures that the potentials relaxed and DFT didn't.", "A separate calculation of its harmonic spectrum, by frozen waves, found no imaginary mode at its own wavevectors.", "The remaining notes are on the crystal's structure and ground state.", "The crystal lies 30 meV per atom above another structure of this formula, a measured one (COD 1010282) in space group I4/mmm."]}, "run_times": {"this_property": ["The learned potential PET-OMAD, relaxation, and quasi-harmonic phonons in supercells (9-atom unit cell): 2.0 min on 4 vCPUs (AMD EPYC).", "The learned potential PET-MAD, relaxation, and quasi-harmonic phonons in supercells (9-atom unit cell): 3.8 min on 4 vCPUs (AMD EPYC).", "The learned potential PET-OMat, relaxation, and quasi-harmonic phonons in supercells (9-atom unit cell): 91 s on 4 vCPUs (AMD EPYC).", "r²SCAN single point, 12 runs (9 atoms, 700 k-points): 14 to 20 s each on 4 vCPUs (AMD EPYC), summing to 3.3 min.", "r²SCAN single point, 176 runs: from 8 s (18 atoms, 112 k-points) to 39 s (36 atoms, 56 k-points) on 16 vCPUs (AMD EPYC), summing to 66 min.", "Together these used 18 vCPU-hours."]}}